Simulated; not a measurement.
{"property": "how strain changes a hop's barrier", "host": "zinc-blende ZnS", "formula": "ZnS", "defect": "an interstitial Mn", "symbol": "Mn_i", "method": "Plane-wave PAW DFT, in a supercell of 256 sites with one k-point away from Γ, Gaussian smearing of 0.01 eV and no symmetry, at 0 K and without vibrations, dispersion or spin–orbit coupling. The starts are the lowest form and the highest saddle of the lowest path for long-range travel that a search with elastic bands had found in r²SCAN, without strain and with an older build. r²SCAN relaxed the atoms to 0.005 eV/Å without strain, and to 0.01 at each strain of the series. The saddle, to twice those forces, came from a minimum-mode search that tested its curvature and order once but not its ends, and was mostly followed by relaxations across that mode and our own Newton steps along it. HSE06 and PBEsol each moved the atoms again, without strain. Each method has its own lattice and elastic constants, and its cutoff's middle is 570 eV in r²SCAN, 390 eV in HSE06 and 390 eV in PBEsol. Each relaxed cell was searched for lower electronic states, with an open shell's net spin held. A strained one starts from the unstrained structure and magnetic order, so another form may come lower under strain. Dipoles come from the stress less the perfect supercell's, averaged over the defect's own symmetry. Charged formation energies have Kumagai and Oba's correction, with r²SCAN's static permittivity and its slope in the strain. Their dipoles take the band edge's own slope, in place of the program's estimated offset. A barrier is a plain difference of energies.", "known_error": "This kind missed its check against measurements. The main methods missed five measured migration volumes, all small, by 93% of their mean size on average. Only one was in a host with a gap, germanium, where r²SCAN has the right sign but over twice the size. No saddle's anisotropy was checked. A migration volume can depend on the supercell's size, mostly in oxides and Ge. In r²SCAN a larger supercell changed 13 of 77 migration volumes by over 10% and 0.5 Å³, with a median of 19% among those. Ten of them were among the 32 in oxides, and two among the five in Ge.", "definitions": "Strain and stress are positive in tension. The conventional cell's a lies along x and its b in the plane of x and y, and tensors are listed as xx, yy, zz, yz, xz and xy. The elastic dipole is minus the formation energy's slope in the strain, with the atoms' chemical potentials fixed. The relaxation volume is that energy's slope in the pressure, where 1 Å³ is 6.24 meV/GPa. It's the crystal's change of volume at a fixed number of sites. An atom's listed neighbours are only its nearest, and may leave out bonds that are over about a tenth longer. A charged defect's values depend on where its electrons go, and have the Fermi level tied to the valence band's top unless they name the conduction band. Where a strain splits either edge, dipoles and slopes take its mean. The barrier is the saddle's energy over the lowest form's, which needn't lie beside it, and leaves out the defect's formation. The migration dipole is the saddle's less the mean over the lowest form's orientations, and a positive migration volume means that pressure raises the barrier. Under biaxial strain the crystal is a film on the named plane with a free face, and under uniaxial stress a bar along the named direction with free sides, both by linear elasticity. Slopes are for the printed orientation under each equivalent plane or direction. The series takes at each sign the one that lowers the energy most, as if the defect could turn, and does so for the form and the saddle separately, so it gives the easiest copy of this hop, which needn't be enough for long-range travel. The barrier's slopes hold only while a strain splits the lowest form's orientations by less than kT.", "notes": ["This charge needn't be the stable one at a given Fermi level."], "host_crystal": {"space_group": "F-43m", "a_b_c_Å": {"r²SCAN": [5.39, 5.39, 5.39], "HSE06": [5.425, 5.425, 5.425], "PBEsol": [5.357, 5.357, 5.357]}, "volume_per_atom_Å3": {"r²SCAN": 19.58, "HSE06": 19.96, "PBEsol": 19.21}, "bulk_modulus_GPa": {"r²SCAN": 79, "HSE06": 75, "PBEsol": 79}, "elastic_constants_in_r²SCAN_GPa": {"C11": 107, "C12": 64, "C44": 50}, "band_gap_eV": {"r²SCAN": 2.71, "HSE06": 3.28, "PBEsol": 2.09}, "gap_under_pressure_meV_per_GPa": {"r²SCAN": 58.5, "HSE06": 63.2, "PBEsol": 54.6}}, "lowest_form": {"charge": 2, "net_spin_μB": 5, "structure_in_r²SCAN": {"point_group_within_0.04_Å": "-43m", "in_words": "One Mn lies between the sites, with 4 S at 2.36 Å. The largest moments, in μB, are 4.17 on Mn, 0.14 on S, 0.14 on S and 0.14 on S.", "nearest_atoms_Å": ["Mn 0.00 0.00 0.00", "S -1.36 -1.36 -1.36", "S 1.36 1.36 -1.36", "S 1.36 -1.36 1.36", "S -1.36 1.36 1.36"]}, "Bader_charges_and_volumes_in_r²SCAN": "Mn +1.14 e and 11.7 Å³; the perfect host's S -0.97 e and 26.1 Å³; the perfect host's Zn +0.97 e and 13.1 Å³", "elastic_dipole_eV": {"r²SCAN": [12.1, 12.1, 12.1, 0.0, 0.0, 0.0], "HSE06": [12.0, 12.0, 12.0, 0.0, 0.0, 0.0], "PBEsol": [10.8, 10.8, 10.8, 0.0, 0.0, 0.0]}, "relaxation_volume_Å3": {"r²SCAN": 24.7, "HSE06": 25.7, "PBEsol": 22.0}, "relaxation_volume_with_the_Fermi_level_at_the_conduction_band_Å3": {"r²SCAN": 43.4, "HSE06": 46.0, "PBEsol": 39.5}}, "saddle": {"charge": 2, "net_spin_μB": 5, "structure_in_r²SCAN": {"point_group_within_0.04_Å": "3m", "in_words": "One Mn lies between the sites, with 3 S at 2.30 Å and 3 Zn at 2.61 Å. The host's other largest moves are Zn by 0.38 Å, Zn by 0.38 Å and Zn by 0.38 Å. The largest moments, in μB, are 4.22 on Mn, 0.14 on S, 0.14 on S and 0.14 on S.", "nearest_atoms_Å": ["Mn 0.00 0.00 0.00", "S -2.09 -0.68 -0.68", "S 0.68 2.09 -0.68", "S 0.68 -0.68 2.09", "Zn -0.79 0.79 -2.36", "Zn -0.79 -2.36 0.79", "Zn 2.36 0.79 0.79"]}, "Bader_charges_and_volumes_in_r²SCAN": "Mn +1.12 e and 12.2 Å³", "elastic_dipole_eV": {"r²SCAN": [13.0, 13.0, 13.0, -1.2, 1.2, 1.2], "HSE06": [12.7, 12.7, 12.7, -1.3, 1.3, 1.3], "PBEsol": [12.0, 12.0, 12.0, -1.0, 1.0, 1.0]}, "relaxation_volume_Å3": {"r²SCAN": 26.4, "HSE06": 27.0, "PBEsol": 24.3}, "relaxation_volume_with_the_Fermi_level_at_the_conduction_band_Å3": {"r²SCAN": 45.1, "HSE06": 47.3, "PBEsol": 41.8}}, "hop": {"largest_moves_between_its_ends": "Mn by (1.4, -1.3, -1.4) Å", "barrier_eV": {"r²SCAN": 0.82, "HSE06": 0.84, "PBEsol": 0.8}, "migration_dipole_eV": {"r²SCAN": [0.8, 0.8, 0.8, -1.2, 1.2, 1.2], "HSE06": [0.6, 0.6, 0.6, -1.3, 1.3, 1.3], "PBEsol": [1.1, 1.1, 1.1, -1.0, 1.0, 1.0]}, "migration_volume_Å3": {"r²SCAN": 1.7, "HSE06": 1.3, "PBEsol": 2.3}, "slopes_of_the_barrier": {"meV_per_%_of_biaxial_strain": {"(0 0 1), (0 1 0), (1 0 0)": {"r²SCAN": -7, "HSE06": -5, "PBEsol": -9}}, "meV_per_%_of_strain_under_uniaxial_stress": {"[1 1 0], [0 1 -1], [1 0 1]": {"r²SCAN": -15, "HSE06": -15, "PBEsol": -14}, "[1 -1 0], [1 0 -1], [0 1 1]": {"r²SCAN": 8, "HSE06": 10, "PBEsol": 5}}}, "classical_rates_with_an_assumed_prefactor_of_1e13_per_s": {"at_400_°C": {"log10_of_hops_per_s": {"r²SCAN": 6.9, "HSE06": 6.7, "PBEsol": 7.0}, "factor_at_1_GPa_of_pressure": {"r²SCAN": 0.83, "HSE06": 0.87, "PBEsol": 0.78}, "range_of_the_methods_in_decades": 0.4}}}, "agreement_of_the_methods": "Each of the defect's volumes and slopes has 3 methods. Of the 8 that aren't close to zero, they agree on every sign, and their range is a median 14% of the largest size.", "series_in_r²SCAN": {"hydrostatic_pressure": {"volume_change_%": [-1.5, 0.0, 1.5], "pressure_GPa": [1.22, 0.0, -1.14], "lowest_form": {"mean_distance_from_Mn_to_its_4_nearest_S_Å": [2.349, 2.356, 2.363]}, "saddle": {"mean_distance_from_Mn_to_its_3_nearest_S_Å": [2.296, 2.304, 2.312]}, "barrier_eV": [0.83, 0.817, 0.805]}, "biaxial_strain_on_(0 0 1)_unless_another_is_named": {"strain_%": [-2.0, -1.0, 0.0, 1.0, 2.0], "stress_GPa": [-2.03, -0.98, 0.0, 0.92, 1.78], "volume_change_per_unit_strain": 0.8, "lowest_form": {"mean_distance_from_Mn_to_its_4_nearest_S_Å": [2.349, 2.352, 2.356, 2.36, 2.363]}, "saddle": {"mean_distance_from_Mn_to_its_3_nearest_S_Å": [2.295, 2.301, 2.304, 2.307, 2.312]}, "barrier_eV": [0.825, 0.822, 0.817, 0.808, 0.797]}, "uniaxial_stress_along_[1 1 0]_unless_another_is_named": {"strain_%": [-1.0, 0.0, 1.0], "stress_GPa": [-0.99, 0.0, 0.96], "volume_change_per_unit_strain": 0.41, "lowest_form": {"mean_distance_from_Mn_to_its_4_nearest_S_Å": [2.354, 2.356, 2.358]}, "saddle": {"direction": ["[1 -1 0]", null, "[1 1 0]"], "mean_distance_from_Mn_to_its_3_nearest_S_Å": [2.304, 2.304, 2.307]}, "barrier_eV": [0.808, 0.817, 0.802]}}, "run_times": ["r²SCAN relaxation and search for lower states of the perfect supercell, in the DFT code (256 atoms): 295 s on 32 vCPUs (AMD EPYC).", "r²SCAN relaxation and search for lower states, in the DFT code (257 atoms): 547 s on 32 vCPUs (AMD EPYC 9755).", "r²SCAN relaxations and searches for lower states under strain of the perfect supercell, in the DFT code, 4 runs (256 atoms): 405 to 929 s each on 32 vCPUs (AMD EPYC, Intel Xeon).", "r²SCAN relaxations and searches for lower states under strain, in the DFT code (257 atoms): 3,847 s on 32 vCPUs (AMD EPYC 9755).", "r²SCAN saddle search and search for lower states, in the DFT code (257 atoms): 2,932 s on 32 vCPUs (AMD EPYC 9755).", "r²SCAN saddle searches and searches for lower states under strain, in the DFT code (257 atoms): 4,868 s on 32 vCPUs (AMD EPYC 9755).", "HSE06 relaxation and search for lower states of the perfect supercell, in the DFT code (256 atoms): 50 s on one H200.", "HSE06 relaxation and search for lower states, in the DFT code (257 atoms): 59 s on one H100.", "HSE06 saddle search and search for lower states, in the DFT code (257 atoms): 73 s on one H100.", "PBEsol relaxation and search for lower states of the perfect supercell, in the DFT code (256 atoms): 278 s on 16 vCPUs (Intel Xeon).", "PBEsol relaxation and search for lower states, in the DFT code (257 atoms): 429 s on 16 vCPUs (Intel Xeon 6975P-C).", "PBEsol saddle search and search for lower states, in the DFT code (257 atoms): 474 s on 16 vCPUs (AMD EPYC 9755)."]}